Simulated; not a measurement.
{"formula": "Fr2NiO2", "space_group": "I4/mmm", "property": "band gap", "method": {"name": "HSE06, without phonons or spin–orbit coupling, but for the values that name the coupling", "program": "dft", "known_error": "In our tests on 44 magnetic insulators of 3d metals, HSE06 missed the measured gap, mostly an edge of absorption, by 0.7 eV on average, and was usually too wide."}, "notes": ["Whether the gap is direct is judged in the zone of the magnetic cell, which is twice as large as the crystal's primitive cell and folds its bands.", "Excitations within a partly filled d shell can absorb light far below this gap.", "That is with the moments along c, and is only an estimate, since a magnet's band edges may be other states in the two methods.", "The remaining notes are on the crystal's structure and ground state.", "Nearly all the compounds of Fr from which the hull is built are copies of like elements' compounds, so a missing competing phase is likelier than usual.", "r²SCAN+U+rVV10 can choose the wrong magnetic order, or give one to a crystal that really has none."], "structure": {"cell": {"a": 4.432, "c": 13.763}, "sites": [["Fr", "4e", 0, 0, 0.3482], ["Ni", "2a", 0, 0, 0], ["O", "4e", 0, 0, 0.123]], "relaxed_in": "r²SCAN+U+rVV10 (U = 2.4 eV on Ni)", "starting_structure": "a guess, made by putting other elements into another crystal's structure, with its cell estimated from like compounds, by learned potentials and a fit to DFT's volumes"}, "values": {"band_gap_eV": 4.18, "gap_type": "indirect", "least_direct_gap_eV": 4.25, "band_gap_with_spin_orbit_eV": 4.11, "sizes_of_the_largest_moments_within_atomic_spheres_μB": {"Ni": 1.41, "O": 0.27}}, "ground_state": {"method": "r²SCAN+U+rVV10", "program": "dft", "energy_above_hull_meV_per_atom": 0, "band_gap_eV": 2.7, "band_gap_with_spin_orbit_eV": 2.63, "magnetic_order": "antiferromagnetic"}, "notes_on_the_results": {"notes": ["The gap with spin–orbit coupling is HSE06's, less the 0.07 eV that the coupling takes from the gap in r²SCAN+U+rVV10 on this structure."]}, "run_times": {"this_property": ["HSE06 single point with band energies (10 atoms, 30 k-points, bands at 5 k-points, spin-polarised): 17 s on 32 vCPUs (AMD EPYC)."]}}